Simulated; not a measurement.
{"formula": "La2MgRh3P4", "space_group": "P-4m2", "property": "electric field gradients and quadrupole couplings", "method": {"name": "r²SCAN", "program": "dft", "known_error": "In our tests on 74 crystals, 83 quadrupole couplings of various elements lay typically 10% from the measured ones, and within 25% four times in five, though small ones can be far off."}, "notes": ["The gradients are for atoms at rest. Vzz is the tensor's principal value of largest size. A coupling is the size of eQVzz/h, for the isotope's tabulated quadrupole moment Q (Stone, IAEA, INDC(NDS)-0833, 2021). A site's number counts its element's sites in the structure's order."], "values": {"sites": {"La": {"Vzz_1e21_V_per_m2": 1.55, "asymmetry": 0.77, "Vzz_axis": "at right angles to c", "isotope": "139La", "quadrupole_coupling_size_MHz": 7.73, "highest_NQR_line_MHz": 1.55}, "Mg": {"Vzz_1e21_V_per_m2": 0.15, "asymmetry": 0.0, "isotope": "25Mg", "quadrupole_coupling_size_MHz": 0.717, "highest_NQR_line_MHz": 0.215}, "Rh1": {"Vzz_1e21_V_per_m2": -0.46, "asymmetry": 0.0}, "Rh2": {"Vzz_1e21_V_per_m2": -4.26, "asymmetry": 0.43}, "P1": {"Vzz_1e21_V_per_m2": -4.04, "asymmetry": 0.0}, "P2": {"Vzz_1e21_V_per_m2": -3.96, "asymmetry": 0.0}, "P3": {"Vzz_1e21_V_per_m2": -2.68, "asymmetry": 0.37}}}, "structure": {"cell": {"a": 4.23, "c": 9.902}, "sites": [["La", "2g", 0, 0.5, 0.2645], ["Mg", "1a", 0, 0, 0], ["Rh", "1b", 0.5, 0.5, 0], ["Rh", "2g", 0, 0.5, 0.6044], ["P", "1c", 0.5, 0.5, 0.5], ["P", "1d", 0, 0, 0.5], ["P", "2g", 0, 0.5, 0.8536]], "relaxed_in": "r²SCAN", "starting_structure": "a calculated one from the Alexandria database"}, "ground_state": {"method": "r²SCAN", "program": "dft", "energy_above_hull_meV_per_atom": 49, "magnetic_order": "none"}, "notes_on_the_results": {"notes": ["At Mg, Rh1, Rh2, P1, P2 and P3, a coarser mesh of k-points may change the gradient by up to a quarter, or by 0.04 × 10²¹ V/m² where it is small."]}, "run_times": {"this_property": ["r²SCAN single point with electric field gradients (10 atoms, 2,250 k-points): 26 s on 16 vCPUs (AMD EPYC).", "r²SCAN single point with electric field gradients (10 atoms, 1,024 k-points): 42 s on 4 vCPUs (AMD EPYC).", "Together these used 9.7 vCPU-minutes."]}}